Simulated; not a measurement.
{"series": "β-hydride elimination, as the crystal changes (reaction: C₂H₅* → H* + C₂H₄(g); face: (001)-2×4 with mixed dimers; cover of the other sites: none; site: the two atoms of one dimer; other atom's group: nothing)", "what_changes": "the crystal", "about": "These values are gathered from the members' own records, and the series may have further members that aren't given here. A pair of members is compared in the methods that have both. The methods disagree on it if two put it in opposite orders, each by more than any stated margin, and it's otherwise too close to tell if one is within that margin. Signs are counted likewise. A percentage is null where the mean size is within the margin. Agreement between methods doesn't show that they're right.", "quantities": [{"quantity": "the barrier from the lowest earlier minimum on the surface to the saddle, in eV", "methods_and_checks": ["Plane-wave PAW DFT on slabs in the DFT code, with no zero-point terms. A learned potential proposed the structures, r²SCAN+rVV10 converged them, and any other method is a single point on those. Too few measurements were found to check this sort of step. Against 2 barriers to ethylene's leaving from ethyl groups on Si(001), with and without Ge, with zero-point terms added and the lowest of our mechanisms for each, r²SCAN+rVV10 was off by 0.06 eV on average (3% of their mean size), and too high in 1. On the same structures the error was 0.17 eV (9%) in HSE06-D3(BJ), 0.16 eV (8%) in rev-vdW-DF2, 0.59 eV (31%) in RPBE. Both references rest on desorption peaks with an assumed prefactor, and are uncertain by about 15%. RPBE has no dispersion term, so can put a state that dispersion binds, as it does a large adsorbed molecule, far too high. The methods' agreement is therefore also counted without it."], "members": [{"member": "GaP, at the two atoms of one dimer (Ga–C₂H₅ and bare P)", "r²SCAN+rVV10": 1.05, "HSE06-D3(BJ)": 1.09, "rev-vdW-DF2": 1.09, "RPBE": 1.15}, {"member": "InP, at the two atoms of one dimer (In–C₂H₅ and bare P)", "r²SCAN+rVV10": 0.96, "HSE06-D3(BJ)": 0.99, "rev-vdW-DF2": 1.07, "RPBE": 1.24}], "agreement": {"margin": 0.03, "all methods but RPBE": {"on_each_member's_sign": {"agree": 2, "disagree": 0}, "on_each_pair's_order": {"agree": 0, "disagree": 0, "too_close_to_tell": 1}}, "all methods": {"on_each_member's_sign": {"agree": 2, "disagree": 0}, "on_each_pair's_order": {"agree": 0, "disagree": 1}}, "HSE06-D3(BJ) against r²SCAN+rVV10": {"on_each_member's_sign": {"agree": 2, "disagree": 0}, "on_each_pair's_order": {"agree": 1, "disagree": 0}, "mean_difference": 0.035, "mean_absolute_difference_as_percent_of_the_mean_size": 3.5, "mean_absolute_difference_in_changes_between_members_as_percent_of_their_mean_size": 11.1}, "rev-vdW-DF2 against r²SCAN+rVV10": {"on_each_member's_sign": {"agree": 2, "disagree": 0}, "on_each_pair's_order": {"agree": 0, "disagree": 0, "too_close_to_tell": 1}, "mean_difference": 0.075, "mean_absolute_difference_as_percent_of_the_mean_size": 7.5, "mean_absolute_difference_in_changes_between_members_as_percent_of_their_mean_size": 77.8}, "RPBE against r²SCAN+rVV10": {"on_each_member's_sign": {"agree": 2, "disagree": 0}, "on_each_pair's_order": {"agree": 0, "disagree": 1}, "mean_difference": 0.19, "mean_absolute_difference_as_percent_of_the_mean_size": 18.9, "mean_absolute_difference_in_changes_between_members_as_percent_of_their_mean_size": 200.0}}}, {"quantity": "the largest rise on the whole way from the reactants to the products, any desorption included, in eV", "methods_and_checks": ["Plane-wave PAW DFT on slabs in the DFT code, with no zero-point terms. A learned potential proposed the structures, r²SCAN+rVV10 converged them, and any other method is a single point on those. Too few measurements were found to check this sort of step. Against 2 barriers to ethylene's leaving from ethyl groups on Si(001), with and without Ge, with zero-point terms added and the lowest of our mechanisms for each, r²SCAN+rVV10 was off by 0.06 eV on average (3% of their mean size), and too high in 1. On the same structures the error was 0.17 eV (9%) in HSE06-D3(BJ), 0.16 eV (8%) in rev-vdW-DF2, 0.59 eV (31%) in RPBE. Both references rest on desorption peaks with an assumed prefactor, and are uncertain by about 15%. RPBE has no dispersion term, so can put a state that dispersion binds, as it does a large adsorbed molecule, far too high. The methods' agreement is therefore also counted without it."], "members": [{"member": "GaP, at the two atoms of one dimer (Ga–C₂H₅ and bare P)", "r²SCAN+rVV10": 1.08, "HSE06-D3(BJ)": 1.12, "rev-vdW-DF2": 1.09, "RPBE": 1.15}, {"member": "InP, at the two atoms of one dimer (In–C₂H₅ and bare P)", "r²SCAN+rVV10": 0.96, "HSE06-D3(BJ)": 0.99, "rev-vdW-DF2": 1.07, "RPBE": 1.24}], "agreement": {"margin": 0.03, "all methods but RPBE": {"on_each_member's_sign": {"agree": 2, "disagree": 0}, "on_each_pair's_order": {"agree": 0, "disagree": 0, "too_close_to_tell": 1}}, "all methods": {"on_each_member's_sign": {"agree": 2, "disagree": 0}, "on_each_pair's_order": {"agree": 0, "disagree": 1}}, "HSE06-D3(BJ) against r²SCAN+rVV10": {"on_each_member's_sign": {"agree": 2, "disagree": 0}, "on_each_pair's_order": {"agree": 1, "disagree": 0}, "mean_difference": 0.035, "mean_absolute_difference_as_percent_of_the_mean_size": 3.4, "mean_absolute_difference_in_changes_between_members_as_percent_of_their_mean_size": 8.3}, "rev-vdW-DF2 against r²SCAN+rVV10": {"on_each_member's_sign": {"agree": 2, "disagree": 0}, "on_each_pair's_order": {"agree": 0, "disagree": 0, "too_close_to_tell": 1}, "mean_difference": 0.06, "mean_absolute_difference_as_percent_of_the_mean_size": 5.9, "mean_absolute_difference_in_changes_between_members_as_percent_of_their_mean_size": 83.3}, "RPBE against r²SCAN+rVV10": {"on_each_member's_sign": {"agree": 2, "disagree": 0}, "on_each_pair's_order": {"agree": 0, "disagree": 1}, "mean_difference": 0.175, "mean_absolute_difference_as_percent_of_the_mean_size": 17.2, "mean_absolute_difference_in_changes_between_members_as_percent_of_their_mean_size": 175.0}}}, {"quantity": "the reaction energy, in eV", "methods_and_checks": ["Plane-wave PAW DFT on slabs in the DFT code, with no zero-point terms. A learned potential proposed the structures, r²SCAN+rVV10 converged them, and any other method is a single point on those. Too few measurements were found to check this sort of step. Against 2 barriers to ethylene's leaving from ethyl groups on Si(001), with and without Ge, with zero-point terms added and the lowest of our mechanisms for each, r²SCAN+rVV10 was off by 0.06 eV on average (3% of their mean size), and too high in 1. On the same structures the error was 0.17 eV (9%) in HSE06-D3(BJ), 0.16 eV (8%) in rev-vdW-DF2, 0.59 eV (31%) in RPBE. Both references rest on desorption peaks with an assumed prefactor, and are uncertain by about 15%. RPBE has no dispersion term, so can put a state that dispersion binds, as it does a large adsorbed molecule, far too high. The methods' agreement is therefore also counted without it."], "members": [{"member": "GaP, at the two atoms of one dimer (Ga–C₂H₅ and bare P)", "r²SCAN+rVV10": 1.0, "HSE06-D3(BJ)": 1.03, "rev-vdW-DF2": 0.91, "RPBE": 0.69}, {"member": "InP, at the two atoms of one dimer (In–C₂H₅ and bare P)", "r²SCAN+rVV10": 0.7, "HSE06-D3(BJ)": 0.69, "rev-vdW-DF2": 0.64, "RPBE": 0.49}], "agreement": {"margin": 0.03, "all methods but RPBE": {"on_each_member's_sign": {"agree": 2, "disagree": 0}, "on_each_pair's_order": {"agree": 1, "disagree": 0}}, "all methods": {"on_each_member's_sign": {"agree": 2, "disagree": 0}, "on_each_pair's_order": {"agree": 1, "disagree": 0}}, "HSE06-D3(BJ) against r²SCAN+rVV10": {"on_each_member's_sign": {"agree": 2, "disagree": 0}, "on_each_pair's_order": {"agree": 1, "disagree": 0}, "mean_difference": 0.01, "mean_absolute_difference_as_percent_of_the_mean_size": 2.4, "mean_absolute_difference_in_changes_between_members_as_percent_of_their_mean_size": 13.3}, "rev-vdW-DF2 against r²SCAN+rVV10": {"on_each_member's_sign": {"agree": 2, "disagree": 0}, "on_each_pair's_order": {"agree": 1, "disagree": 0}, "mean_difference": -0.075, "mean_absolute_difference_as_percent_of_the_mean_size": 8.8, "mean_absolute_difference_in_changes_between_members_as_percent_of_their_mean_size": 10.0}, "RPBE against r²SCAN+rVV10": {"on_each_member's_sign": {"agree": 2, "disagree": 0}, "on_each_pair's_order": {"agree": 1, "disagree": 0}, "mean_difference": -0.26, "mean_absolute_difference_as_percent_of_the_mean_size": 30.6, "mean_absolute_difference_in_changes_between_members_as_percent_of_their_mean_size": 33.3}}}]}